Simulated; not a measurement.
{"formula": "Ca2VO4", "space_group": "Pbam", "property": "refractive index and optical absorption", "method": {"name": "r²SCAN+U by independent particles, moved to HSE06's gap, without excitons, local fields, phonons or spin–orbit coupling", "program": "dft", "known_error": "We have no test on magnets, and in our tests on 54 other crystals with direct gaps over 1.2 eV, it missed the refractive index measured below the gap by 3% on average."}, "notes": ["In a magnet one shift for all transitions is crude, and those within an ion's own shell, which colour many such crystals, are missing.", "The onsets share the error of HSE06's gap. In our tests on seven magnetic oxides of Ti or V, HSE06's gap was 0.9 to 2.2 eV wider than the measured one.", "Coordinates of k are in the reciprocal axes of the conventional cell.", "The remaining notes are on the crystal's structure and ground state.", "r²SCAN+U can choose the wrong magnetic order, or give one to a crystal that really has none.", "A U can give moments to a compound with one d electron that really has none, as it does the metal SrVO₃, and VO₂, whose ions really pair."], "caution": "The crystal's structure or ground state is in some doubt; see the notes after the results.", "values": {"refractive_index_at_long_wavelengths": 2.04, "electronic_permittivity": 4.15, "refractive_index_at_589_nm": 2.09, "refractive_index_at_589_nm_by_polarisation": {"along a": 2.03, "along b": 2.14, "along c": 2.11}, "birefringence_at_long_wavelengths": 0.102, "birefringence_at_589_nm": 0.114, "abbe_number": 26, "onset_of_direct_absorption_at_1_per_μm_eV": 3.34, "onset_above_band_gap_eV": 0.19, "onset_of_direct_absorption_at_10_per_μm_eV": 4.76, "direct_absorption_at_589_nm_per_μm": 0, "efficiency_of_an_ideal_solar_cell_0.5_μm_thick_by_direct_absorption_percent": 1.3}, "structure": {"cell": {"a": 5.656, "b": 9.23, "c": 3.188}, "sites": [["Ca", "4g", 0.0807, 0.3203, 0], ["V", "2b", 0, 0, 0.5], ["O", "4g", 0.2173, 0.0499, 0], ["O", "4h", 0.1223, 0.8149, 0.5]], "relaxed_in": "r²SCAN+U (U = 1 eV on V)", "starting_structure": "a calculated one from the Open Quantum Materials Database"}, "ground_state": {"method": "r²SCAN+U", "program": "dft", "energy_above_hull_meV_per_atom": 22, "magnetic_order": "ferromagnetic", "kind_of_order_is_decided_in_this_method": false}, "notes_on_the_results": {"notes": ["Every transition is moved up by 1.62 eV, which makes the least direct gap 3.29 eV, as in HSE06. The band gap in HSE06 is 3.15 eV, and without phonons nothing is absorbed between the two.", "The transition across r²SCAN+U's least direct gap, at a point near k = (0.46, 0.03, 0.22), is weak: its Kane energy 2|p|²/m is 0.02 eV, as a mean over polarisations (0.04 along a, 0.01 along b and 0.01 along c). Several states lie at each end, and the Kane energy is summed over those at one end. The first transition at that point whose mean Kane energy is 1 eV or more lies 2.55 eV higher.", "Some polarisation reaches 1 per μm at 3.31 eV, and at 3.44 eV all of them do, a spread of 0.13 eV. By axis, it is first reached at 3.31 eV along a, 3.36 eV along b and 3.44 eV along c.", "Up to 10 eV, the mean ε₂, smoothed, has 5 peaks, of which the lowest in energy and the most prominent are 4.2 at 6.1 eV, 5.8 at 7.0 eV, 5.5 at 7.5 eV and 4.2 at 9.5 eV.", "Sunlight (AM1.5G) offers 1.2 mA/cm² above the band gap of 3.15 eV, of which a film 500 nm thick on a mirror, with no reflection at its front, absorbs 0.5. With only the radiative loss of a perfect absorber with that gap, a film's efficiency would be 1.3%.", "The remaining notes are on the crystal's structure and ground state.", "Another structure of this formula, one built by analogy with a form of Ca₂MnO₄, in space group I4_1/acd, lies 12 meV per atom below the crystal.", "The magnetic order is undecided, since the lowest states are too close to rank with confidence."]}, "run_times": {"this_property": ["HSE06 single point with band energies (14 atoms, 48 k-points, bands at 1 k-point, spin-polarised): 76 s on 16 vCPUs (Intel Xeon).", "r²SCAN+U single point with independent-particle optics, 2 runs (14 atoms, 240 k-points, spin-polarised): 13 s (1 k-point for the optics, 50 empty bands) and 7.8 min (69 empty bands) on 16 vCPUs (AMD EPYC).", "Together these used 2.5 vCPU-hours."]}}